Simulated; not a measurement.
{"formula": "HfF4", "space_group": "P4_2/m", "property": "spin–orbit splittings at the band edges", "method": {"name": "r²SCAN with spin–orbit coupling", "program": "dft", "known_error": "In our tests on 11 semiconductors with no atom heavier than tellurium, r²SCAN's split-off energies were typically 5% under the measured ones (in Carrier and Wei, arXiv:cond-mat/0403409), while its gaps are usually too narrow, and its spin splittings have had only one test against measurement (Sakano et al., arXiv:1205.3005)."}, "notes": ["The bands, and so the gap, were made self-consistent with spin–orbit coupling, with no atom moved.", "The crystal has an inversion, which with time reversal keeps every level twofold, so no band's spins are split.", "Coordinates of k are in the reciprocal axes of the conventional cell.", "The remaining notes are on the crystal's structure and ground state.", "The gap of a halide in r²SCAN is typically 25 to 35% too narrow, by our tests."], "values": {"r²SCAN_gap_without_the_coupling_eV": 6.62, "r²SCAN_gap_with_the_coupling_eV": 6.6, "valence_top_at": "near k = (0.5, 0.5, 0.33)", "conduction_bottom_at": "M", "valence_spin_splitting_meV": 0, "valence_spin_splitting_coefficient_α_eV_Å": 0, "conduction_spin_splitting_meV": 0, "conduction_spin_splitting_coefficient_α_eV_Å": 0}, "structure": {"cell": {"a": 7.867, "c": 7.681}, "sites": [["Hf", "8k", 0.1805, 0.3174, 0.2302], ["F", "4i", 0, 0.5, 0.2986], ["F", "4j", 0.1645, 0.4615, 0], ["F", "4j", 0.2084, 0.1717, 0], ["F", "4j", 0.3182, 0.8049, 0], ["F", "8k", 0.0597, 0.7885, 0.193], ["F", "8k", 0.2967, 0.5629, 0.2873]], "relaxed_in": "r²SCAN", "starting_structure": "a calculated one from the Materials Cloud three-dimensional crystals database, as copied in the data set Massive Atomic Diversity"}, "ground_state": {"method": "r²SCAN", "program": "dft", "energy_above_hull_meV_per_atom": 0, "magnetic_order": "none"}, "notes_on_the_results": {"notes": ["Without the coupling, neither edge is a threefold level that lies clear of the other bands, so no split-off energy is given."]}, "run_times": {"this_property": ["r²SCAN+SOC single point with band energies (40 atoms, 3×3×3 k-mesh, with a search for the band edges over many further k-points): 51 s on 16 vCPUs (AMD EPYC)."]}}